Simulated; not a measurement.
{"material": "amorphous In₈₉Sn₁₁ oxide", "family": "amorphous oxide semiconductors", "design": {"base": "In", "second": "Sn", "second_percent": 11, "third": null, "third_percent": 0, "fourth": null, "fourth_percent": 0}, "nominal_atomic_percent": {"In": 34.83, "O": 60.86, "Sn": 4.31}, "method": "One cell of this glass, which learned potentials quenched from the melt and DFT then relaxed. One cell's values scatter about the glass's. Springs kept the hot anions from pairing. So fast a quench leaves more disorder than a real glass has, and the composition may really crystallise or unmix. VASP then calculated the cells in r²SCAN+rVV10 at one k-point, without spin. A cell counts as relaxed if no force is over 0.15 eV/Å. A learned potential proposes how the ions follow a strain or a field, and directions in which it slides are pinned. That can leave one cell's modulus a fifth too high. The moduli are Voigt's averages, an upper bound. Neighbours are counted within 1.32 times the cation's usual distance to its three nearest anions, and their means are over the cations. The mean bond length averages each kind of bond's median. The formation energy is from the elements' crystals and molecules, whose runs had their own cutoff and k-meshes, with no correction. The electrons' responses are plain r²SCAN's. ε∞ is from our DFT code, by perturbation theory on a 3×3×3 mesh, with the cells as VASP had relaxed them. The ions' part of κ is VASP's, with Born charges from a finite field at one k-point. The spectrum is VASP's, of independent electrons on a 3×3×3 mesh, with the empty bands raised by HSE06's shift. Tauc's line is fitted where α is 30,000 to 200,000 per cm, and no gap is given where it ends well below the cells' lowest transitions. The index is at 633 nm, from our DFT code's ε∞, with that spectrum's dispersion.", "check_against_measurements": {"summary": "Against measurements on dense films and bulk glasses of oxides and oxynitrides, this method's mean error, and its root-mean-square error in a change, were: density 1% low and 5% (45 cases); Young's modulus 18% low and 21% (29 cases); index 1% high and 3% (34 cases); dielectric constant κ 3% low and 37% (76 cases); Tauc gap 13% low and 23% (31 cases, and 1 with no value). Over amorphous materials of all sorts, they were 1% high and 2% for 50 bond lengths, and 1% high and 13% for 53 coordination numbers. No formation energy or thermal conductivity was compared. Those cases had ε∞ from VASP's finite field at one k-point, so the index and κ with our DFT code's ε∞ haven't been compared with measurements.", "properties": {"density": {"bar": "met", "least_change_taken_as_resolved": "12%"}, "Young's modulus": {"bar": "missed, with an error in a change of 21% (23% among films), against a bar of 11% and 64% for predicting no change", "least_change_taken_as_resolved": "26%"}, "refractive index": {"bar": "missed, with an error in a change of 4.1% among films, against a bar of 3.5% and 19% for predicting no change", "least_change_taken_as_resolved": "7%"}, "dielectric constant κ": {"bar": "missed, with an error in a change of 37% (45% among films), against a bar of 15% and 90% for predicting no change", "least_change_taken_as_resolved": "57%"}, "mean bond length": {"bar": "missed, with an error in a change of 2.7% among films, against a bar of 2% and 22% for predicting no change", "least_change_taken_as_resolved": "4%"}, "mean coordination number": {"bar": "missed, with an error in a change of 13% (15% among films), against a bar of 10% and 69% for predicting no change", "least_change_taken_as_resolved": "17%"}}}, "atoms_in_the_cell": {"In": 34, "O": 59, "Sn": 4}, "density_g_per_cm3": 6.745, "youngs_modulus_gpa": 110.356, "mean_coordination": 5.632, "mean_bond_length_angstrom": 2.15, "formation_energy_ev_per_atom": -1.774, "static_dielectric_constant": 17.438, "refractive_index": 2.188, "bulk_modulus_gpa": 113.076, "shear_modulus_gpa": 41.259, "electronic_dielectric_constant": 4.463, "hse06_gap_between_levels_at_gamma_ev": 2.222, "failures": [], "structure_from_the_learned_potential": {"cubic_cell_side_angstrom": 10.976, "positions_angstrom": {"In": [[0.882, 1.768, 0.199], [9.311, 2.219, 2.57], [10.698, 7.043, 4.557], [6.789, 7.957, 3.597], [3.303, 10.755, 8.678], [2.71, 7.516, 8.476], [5.983, 1.808, 2.908], [8.349, 10.212, 0.82], [5.29, 8.077, 0.264], [1.674, 3.634, 8.137], [7.589, 1.682, 6.01], [4.861, 5.147, 1.899], [9.529, 1.481, 8.719], [2.645, 4.957, 5.034], [8.163, 4.389, 7.452], [1.906, 1.595, 3.836], [0.347, 9.912, 2.344], [8.673, 10.254, 3.911], [1.236, 4.484, 2.003], [2.079, 7.284, 0.625], [4.71, 2.648, 7.409], [9.998, 7.004, 1.662], [0.852, 10.033, 6.165], [3.834, 2.563, 10.507], [5.718, 8.115, 6.58], [3.218, 7.661, 3.518], [4.442, 10.765, 5.274], [10.629, 6.629, 7.665], [6.403, 10.446, 9.0], [8.841, 9.398, 7.107], [10.431, 3.819, 5.228], [0.044, 9.621, 9.712], [3.748, 10.847, 1.257], [9.87, 4.478, 10.526]], "O": [[10.727, 10.096, 4.376], [9.081, 5.674, 8.773], [7.548, 9.384, 5.425], [7.902, 0.356, 7.649], [4.285, 0.632, 3.287], [2.197, 9.334, 7.592], [7.223, 8.425, 8.077], [5.526, 1.514, 5.813], [5.164, 1.497, 0.904], [10.44, 0.497, 10.384], [9.079, 7.813, 3.366], [4.271, 4.127, 6.024], [6.162, 4.303, 8.0], [9.739, 5.563, 6.09], [0.431, 5.863, 0.514], [7.414, 3.807, 5.556], [8.697, 6.116, 0.345], [7.546, 2.531, 1.567], [5.468, 1.711, 9.198], [1.833, 6.911, 4.999], [9.339, 2.664, 6.891], [2.398, 3.537, 3.489], [1.408, 5.887, 8.311], [1.31, 3.804, 6.148], [9.732, 8.203, 8.904], [2.68, 0.705, 10.501], [7.13, 9.768, 2.528], [2.906, 5.93, 1.966], [2.355, 0.138, 5.212], [6.705, 6.654, 5.311], [7.278, 8.853, 10.692], [4.706, 9.86, 10.183], [10.725, 5.241, 3.406], [1.045, 7.961, 2.517], [10.524, 8.239, 6.309], [10.16, 8.967, 0.705], [4.326, 5.931, 4.082], [10.764, 2.185, 4.052], [10.525, 3.206, 1.182], [0.128, 3.044, 9.365], [5.732, 3.85, 3.253], [7.843, 1.295, 4.0], [4.952, 10.079, 7.342], [6.292, 6.575, 10.004], [8.343, 3.146, 9.629], [5.897, 6.967, 1.96], [1.66, 0.511, 1.999], [3.622, 8.765, 1.65], [9.611, 0.198, 2.156], [2.862, 1.691, 7.858], [10.535, 10.665, 7.748], [7.649, 0.556, 10.359], [3.733, 6.739, 10.285], [4.458, 6.77, 7.622], [5.369, 4.096, 10.974], [3.573, 3.999, 8.908], [4.762, 8.744, 4.678], [2.245, 3.273, 0.593], [1.771, 8.637, 10.092]], "Sn": [[4.968, 5.426, 9.167], [8.096, 7.278, 9.733], [6.782, 2.38, 10.696], [5.808, 4.869, 5.009]]}}, "structure_relaxed_by_dft": {"cubic_cell_side_angstrom": 10.943, "positions_angstrom": {"In": [[0.865, 1.761, 0.208], [9.279, 2.224, 2.572], [10.663, 7.04, 4.545], [6.762, 7.933, 3.581], [3.289, 10.715, 8.648], [2.711, 7.481, 8.448], [5.967, 1.788, 2.898], [8.339, 10.196, 0.808], [5.274, 8.053, 0.27], [1.661, 3.611, 8.109], [7.567, 1.675, 5.996], [4.832, 5.118, 1.887], [9.498, 1.482, 8.696], [2.633, 4.949, 5.026], [8.143, 4.394, 7.418], [1.929, 1.599, 3.83], [0.354, 9.884, 2.337], [8.645, 10.218, 3.892], [1.228, 4.474, 1.998], [2.071, 7.266, 0.629], [4.687, 2.628, 7.378], [9.962, 6.979, 1.659], [0.852, 10.006, 6.147], [3.812, 2.549, 10.468], [5.711, 8.084, 6.554], [3.206, 7.646, 3.519], [4.433, 10.725, 5.255], [10.603, 6.616, 7.65], [6.379, 10.405, 8.974], [8.819, 9.376, 7.087], [10.383, 3.806, 5.21], [0.058, 9.607, 9.685], [3.726, 10.812, 1.247], [9.832, 4.466, 10.494]], "O": [[10.696, 10.048, 4.367], [9.061, 5.662, 8.751], [7.514, 9.36, 5.411], [7.88, 0.351, 7.623], [4.258, 0.633, 3.276], [2.201, 9.288, 7.552], [7.207, 8.385, 8.048], [5.51, 1.505, 5.779], [5.141, 1.482, 0.893], [10.381, 0.493, 10.372], [9.031, 7.801, 3.357], [4.254, 4.099, 6.001], [6.149, 4.283, 7.959], [9.705, 5.555, 6.074], [0.428, 5.848, 0.496], [7.408, 3.792, 5.518], [8.654, 6.091, 0.355], [7.523, 2.516, 1.557], [5.442, 1.689, 9.156], [1.824, 6.905, 5.005], [9.318, 2.658, 6.872], [2.413, 3.536, 3.474], [1.413, 5.853, 8.282], [1.292, 3.791, 6.124], [9.71, 8.19, 8.89], [2.645, 0.692, 10.458], [7.089, 9.753, 2.506], [2.888, 5.913, 1.975], [2.353, 0.129, 5.196], [6.703, 6.624, 5.3], [7.255, 8.839, 10.658], [4.68, 9.824, 10.158], [10.682, 5.233, 3.395], [1.031, 7.928, 2.531], [10.489, 8.224, 6.299], [10.138, 8.934, 0.702], [4.317, 5.924, 4.082], [10.751, 2.181, 4.034], [10.487, 3.205, 1.182], [0.122, 3.026, 9.346], [5.712, 3.827, 3.24], [7.824, 1.29, 3.989], [4.937, 10.04, 7.316], [6.277, 6.553, 9.974], [8.31, 3.148, 9.59], [5.87, 6.939, 1.956], [1.657, 0.518, 1.991], [3.595, 8.738, 1.65], [9.591, 0.207, 2.154], [2.834, 1.674, 7.824], [10.526, 10.654, 7.733], [7.626, 0.563, 10.315], [3.721, 6.705, 10.26], [4.456, 6.738, 7.594], [5.363, 4.08, 10.93], [3.56, 3.981, 8.876], [4.758, 8.717, 4.654], [2.241, 3.263, 0.6], [1.778, 8.616, 10.058]], "Sn": [[4.959, 5.4, 9.139], [8.077, 7.261, 9.709], [6.758, 2.378, 10.657], [5.793, 4.849, 4.992]]}}, "run_times": ["melt and quench on the learned potential PET-MAD-S 1.6 (102 atoms): 4,079 s on 16 vCPUs (AMD EPYC).", "r²SCAN response to a field in our DFT code, 4 runs (97 to 102 atoms): 28 to 39 s each on one H100."]}